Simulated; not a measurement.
{"formula": "Tl2CaCoF6", "space_group": "R-3m", "property": "band gap", "method": {"name": "HSE06, without phonons or spin–orbit coupling, but for the values that name the coupling", "program": "dft", "known_error": "In our tests on 44 magnetic insulators of 3d metals, HSE06 missed the measured gap, mostly an edge of absorption, by 0.7 eV on average, and was usually too wide."}, "notes": ["Excitations within a partly filled d shell can absorb light far below this gap.", "That is with the moments along c, and is only an estimate, since a magnet's band edges may be other states in the two methods.", "Coordinates of k are in the reciprocal axes of the conventional cell.", "The remaining notes are on the crystal's structure and ground state.", "r²SCAN+U can choose the wrong magnetic order, or give one to a crystal that really has none.", "With a U, an order of the d orbitals can distort a crystal far more than it really does."], "caution": "The crystal's structure or ground state is in some doubt; see the notes after the results.", "structure": {"cell": {"a": 6.045, "c": 14.891}, "sites": [["Tl", "6c", 0, 0, 0.247], ["Ca", "3a", 0, 0, 0], ["Co", "3b", 0, 0, 0.5], ["F", "18h", 0.1611, 0.8389, 0.5781]], "relaxed_in": "r²SCAN+U (U = 2.3 eV on Co)", "starting_structure": "a calculated one from the Alexandria database"}, "values": {"band_gap_eV": 4.22, "gap_type": "direct", "valence_top_at": "zone-boundary point k = (0, 0.5, 1)", "conduction_bottom_at": "zone-boundary point k = (0, 0.5, 1)", "least_direct_gap_eV": 4.22, "band_gap_with_spin_orbit_eV": 3.99, "sizes_of_the_largest_moments_within_atomic_spheres_μB": {"Co": 2.67}}, "ground_state": {"method": "r²SCAN+U", "program": "dft", "energy_above_hull_meV_per_atom": 11, "band_gap_eV": 3.52, "band_gap_with_spin_orbit_eV": 3.29, "magnetic_order": "ferromagnetic", "kind_of_order_is_decided_in_this_method": false}, "notes_on_the_results": {"notes": ["Both edges belong to the minority spin.", "The valence bands are as high at a point near k = (0.23, 0.4, 0.88), to within 0.01 eV.", "The gap with spin–orbit coupling is HSE06's, less the 0.23 eV that the coupling takes from the gap in r²SCAN+U on this structure.", "The remaining notes are on the crystal's structure and ground state.", "The crystal's structure is within 0.1 Å of space group Fm-3m.", "The crystal's relaxation began in space group I4/mmm with 10 atoms in the primitive cell, and didn't keep that symmetry.", "The magnetic order is undecided, since the lowest states are too close to rank with confidence."]}, "run_times": {"this_property": ["HSE06 single point with band energies (10 atoms, 3×3×3 k-mesh, bands at 7 k-points, spin-polarised): 30 s on 16 vCPUs (Intel Xeon)."]}}